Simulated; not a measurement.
{"formula": "Tl6SI4", "space_group": "P4/mnc", "property": "relaxed structure and ground state", "method": {"name": "LDA", "program": "dft", "in_general": "The crystal is relaxed with density functional theory in a plane-wave PAW code, using LDA, the local density approximation, with spin. DFT starts from a learned potential's guess (PET-MAD or PET-OMat) where that lies near the starting structure, and from the starting structure too where the guess goes far. A few collinear magnetic orders are tried wherever a moment survives, and the relaxation keeps the starting symmetry unless such an order lowers it. All this is at 0 K, for perfectly ordered crystals, without zero-point energy, spin–orbit coupling, a Hubbard U or long-range dispersion forces.", "caveats": ["Spin–orbit coupling, which is left out, may narrow this gap. In our tests on 202 insulators with thallium, pooled over methods from PBE and r²SCAN to hybrids and G₀W₀, it took 0.15 eV off the gap in the median, and up to 1.0.", "Its PAW files were made for PBE, and in tests two programs' LDA formation energies typically differed by 0.01 eV per atom, and by 0.02 in oxides."]}, "structure": {"cell": {"a": 8.828, "c": 9.366}, "sites": [["Tl", "4e", 0, 0, 0.3047], ["Tl", "8h", 0.1079, 0.314, 0], ["S", "2a", 0, 0, 0], ["I", "8g", 0.1629, 0.6629, 0.25]], "relaxed_in": "LDA", "starting_structure": "a measured one from the Crystallography Open Database", "before_relaxation": {"space_group": "P4/mnc", "cell": {"a": 9.176, "c": 9.588}, "sites": [["Tl", "4e", 0, 0, 0.2984], ["Tl", "8h", 0.1076, 0.3101, 0], ["S", "2a", 0, 0, 0], ["I", "8g", 0.1623, 0.6623, 0.25]]}}, "values": {"volume_Å3_per_atom": 33.18, "density_g_per_cm3": 8.04, "formation_energy_eV_per_atom": -0.492, "band_gap_eV": 1.07, "least_direct_gap_eV": 1.07, "magnetic_order": "none"}, "measured": ["Measured at an unlisted temperature: a = 9.176 Å and c = 9.588 Å (Nguyen et al., Chemistry of Materials, 2013; COD 4001792). The relaxed volume is 9.6% smaller. In the measured cell, the relaxed fractional coordinates put every atom within 0.06 Å of its measured place."], "notes_on_the_results": {"notes": ["Relaxed Tl₆SI₄: space group P4/mnc, 22 atoms in the primitive cell, 33.18 Å³ per atom, 8.04 g/cm³", "Neighbours: Tl1 has 1 S at 2.85 Å, 4 I at 3.34 Å and 1 Tl at 3.66 Å. Tl2 has 1 S at 2.93 Å, 6 I (2 at 3.35, 2 at 3.37 and 2 at 3.90 Å) and 1 Tl at 3.80 Å. S has 6 Tl (2 at 2.85 and 4 at 2.93 Å). I has 8 Tl (6 at 3.34 to 3.37 and 2 at 3.90 Å).", "Formation energy: −0.492 eV per atom, from hcp Tl (space group P6_3/mmc), orthorhombic S₈ (space group Fddd) and solid I₂ (space group Cmce).", "Magnetism: no moments survive from a start with parallel spins.", "Band gap (LDA): 1.07 eV, direct, at Γ. Spin–orbit coupling, which is left out, may narrow this gap. In our tests on 202 insulators with thallium, pooled over methods from PBE and r²SCAN to hybrids and G₀W₀, it took 0.15 eV off the gap in the median, and up to 1.0."]}, "run_times": {"this_calculation": ["LDA single point (22 atoms, 3×3×3 k-mesh, spin-polarised): 19 s on 4 vCPUs (AMD EPYC).", "LDA relaxation, 2 runs (22 atoms): 10 s (3×3×3 k-mesh, 7 steps) and 16 s (54 k-points, 3 steps) on 16 vCPUs.", "LDA single point with band energies (22 atoms, 3×3×3 k-mesh, bands at 52 k-points): 19 s on 16 vCPUs (Intel Xeon).", "LDA single point with band energies (22 atoms, 3×3×3 k-mesh, bands at 5 k-points): 9 s on 4 vCPUs (AMD EPYC).", "Together these used 14 vCPU-minutes."]}}